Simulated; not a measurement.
{"formula": "Ba3GaPu2O9", "space_group": "P-3m1", "property": "band gap", "method": {"name": "HSE06, without phonons or spin–orbit coupling", "program": "dft", "known_error": "We have no test on such magnets, and in our tests on four magnetic dioxides of actinides HSE06 missed the measured gap by 0.3 eV on average."}, "notes": ["The least direct gap is taken within one spin.", "HSE06's band edges were sought on its k-mesh, at points where the ground state's bands lie at or near their edges, and where its own levels pointed to a narrower gap. So a place that symmetry doesn't fix is usually taken from those bands, and is only rough.", "HSE06 with spin–orbit coupling isn't set up here for magnets.", "Spin–orbit coupling, which is left out, splits a partly filled f shell, and may change this gap markedly.", "Coordinates of k are in the reciprocal axes of the conventional cell.", "The remaining notes are on the crystal's structure and ground state.", "A partly filled 5f shell has several states in r²SCAN, and a calculation can end in one that is up to 0.1 eV per atom above the lowest, with another gap and another ranking of the magnetic orders.", "r²SCAN can give a metal moments that are too large, or that the real one lacks, and can choose the wrong order."], "caution": "Some of these results are doubtful; see the notes after them.", "values": {"band_gap_eV": 1.39, "gap_type": "indirect, but nearly direct", "valence_top_at": "M", "conduction_bottom_at": "near k = (0.35, 0.3, 0)", "least_direct_gap_eV": 1.41, "least_direct_gap_at": "M", "band_gap_with_spin_orbit_eV": null}, "structure": {"cell": {"a": 5.961, "c": 7.369}, "sites": [["Ba", "1a", 0, 0, 0], ["Ba", "2d", "1/3", "2/3", 0.3429], ["Ga", "1b", 0, 0, 0.5], ["Pu", "2d", "1/3", "2/3", 0.8195], ["O", "3e", 0.5, 0, 0], ["O", "6i", 0.1601, 0.8399, 0.6581]], "relaxed_in": "r²SCAN", "starting_structure": "a calculated one from the Alexandria database"}, "ground_state": {"method": "r²SCAN", "program": "dft", "energy_above_hull_meV_per_atom": 29, "band_gap_eV": 0.0, "band_gap_with_spin_orbit_eV": 0.0, "magnetic_order": "ferromagnetic"}, "notes_on_the_results": {"notes": ["Both edges belong to the majority spin.", "HSE06's state is the lower of two that were found with the d or f orbitals filled differently, by 15 meV per atom.", "The structure was relaxed as a metal's, since r²SCAN leaves it no gap.", "The remaining notes are on the crystal's structure and ground state.", "The ground state's moments on plutonium are the spins alone, without the orbital moments that spin–orbit coupling brings. The real moments on plutonium, and their order, may be quite different, or they may vanish.", "r²SCAN puts the filled 5f levels of plutonium too high and the empty ones too low, which can close a gap, and then makes its magnetic order unreliable. Such salts are usually insulators, so the real crystal may well have a gap.", "Spin–orbit coupling takes the ground state's density of states at the Fermi level from 0.21 to 0.33 per eV per atom."]}, "run_times": {"this_property": ["HSE06 single point with band energies, 3 runs (15 atoms, 75 k-points, bands at 10 k-points, spin-polarised): 16 min to 1.9 h each on 16 vCPUs, summing to 2.6 h.", "PBEsol+U single point, 3 runs (15 atoms, 16 k-points, spin-polarised): 15 to 18 s each on 4 vCPUs (Intel Xeon), summing to 51 s.", "PBEsol+U search for the lowest filling of the orbitals (15 atoms, 16 k-points, spin-polarised, light settings): 4.5 min on 4 vCPUs (Intel Xeon).", "Together these used 42 vCPU-hours."]}}